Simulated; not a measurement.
{"title": "HF breaking the Si–O back bond of (*O)₃SiCl, on α-cristobalite SiO₂(101) with 4.9 Cl per nm²", "sort": "cleavage of a back bond", "process": "chemical etching, by neutral molecules or atoms in a vacuum, with no ions, light or solvent", "equation": "(*O)₃SiCl + HF(g) → (*O)₂SiClF + *OH", "notation": "A star marks an atom that is bound to the rest of the solid, a dot a dangling bond, and (g) one molecule or atom in the gas.", "surface": "α-cristobalite SiO₂(101) with 4.9 Cl per nm².", "molecules": ["HF, hydrogen fluoride"], "series": [{"series": "A molecule breaks one of a surface atom's bonds (the proton's relay: none; the surface: α-cristobalite SiO₂(101) with 4.9 Cl per nm²; the site: 1; the bond: to *O (a back bond); the atom's end groups: Cl; the atom's bonds to the solid: 3)", "what_changes": "the etchant", "here": "HF"}, {"series": "A molecule breaks one of a surface atom's bonds (the etchant: HF; the surface: α-cristobalite SiO₂(101) with 4.9 Cl per nm²; the site: 1; the bond: to *O (a back bond); the atom's end groups: Cl; the atom's bonds to the solid: 3)", "what_changes": "the proton's relay", "here": "none"}, {"series": "A molecule breaks one of a surface atom's bonds (the etchant: HF; the proton's relay: none; the atom's end groups: Cl; the atom's bonds to the solid: 3; the kind of bond: one to the solid)", "what_changes": "the surface and its site, and where an atom has unlike bonds the one that breaks", "here": "α-cristobalite SiO₂(101) with 4.9 Cl per nm²; site 1; (*O)₃SiCl; bond to *O (a back bond)"}, {"series": "A molecule breaks one of a surface atom's bonds (the etchant: HF; the proton's relay: none; the surface: α-cristobalite SiO₂(101) with 4.9 Cl per nm²; the site: 1; the atom's end groups at first: Cl; the kind of bond: one to the solid; the earlier steps' gas: HCl)", "what_changes": "the number of earlier steps on that atom", "here": "0, (*O)₃SiCl, bond to *O (a back bond)"}], "method": {"slab": "The slab was cut from the bulk crystal, with two sheets of tetrahedra. Its lowest layers are held at the bulk's places, and their cut bonds are capped with H. Its top was annealed with the learned potential PET-MAD-S 1.6, and r²SCAN+rVV10 then chose among several forms. For this record DFT relaxed all but the 40 held atoms of the slab's 104 (Si₃₂H₈O₅₆Cl₈), in a periodic cell of 12.86 by 12.86 Å at 99° (1.63 nm²) that is 22.5 Å high. The cell's sides and the held atoms' places were set beforehand, with our DFT code, another plane-wave PAW code.", "dft": "Plane-wave PAW DFT in VASP 6.6.1, with a cutoff of 500 eV, the Γ point alone, Gaussian smearing of 0.01 eV and a dipole correction. Each gas is one molecule in a box, at the same cutoff. The PAW datasets are VASP's Cl_h, F_GW_new, H_GW, O_GW_new and Si, whose projectors are applied in real space on slabs. Structures were converged on r²SCAN+rVV10's own forces, to 0.03 eV/Å unless a doubt says otherwise, by our optimiser, in which a learned potential only chooses the next point. Each energy is then a single point from a fresh start, with its total moment held at a whole number. Where a closed shell on a slab had orbitals that polarise easily, or a narrow gap, a start with opposed moments was tried too, and a triplet if that won, if the gap was narrow or, in r²SCAN+rVV10, if one atom had filled and empty levels close together. A molecule with a small gap was tried at other total moments. Other methods began from r²SCAN+rVV10's moments, and on a slab kept an open shell's total. The lowest state is given, and that search can miss a lower one. The values in HSE06-D3(BJ), rev-vdW-DF2 and RPBE are such single points on r²SCAN+rVV10's structures, and not those methods' own minima or saddles. RPBE has no dispersion term, so can put a state that dispersion binds, as it does a large adsorbed molecule, far too high. Short launches in RPBE start each run, seed its spins, and print the charges of r²SCAN+rVV10's orbitals, which they then hold still. Their energies and forces, of which VASP can warn, aren't used. HSE06's exact exchange is on VASP's coarser grid (PRECFOCK = Fast), which by an estimate puts about 1% of such cases off by 0.02 to 0.05 eV, or over 10% of a small value.", "search": "Paths were searched with the potential PET-MAD (PET-MAD-S 1.6, learned from r²SCAN without spin), with D3(BJ) added. From 3 choices of reacting atoms it relaxed 99 poses with the bonds half made, tried to climb from 5 of them to saddles, and drove the bonds from 10 other starts, and found 13 paths, repeats included. 4 of the lowest paths were then tried in DFT. The record gives one that runs downhill from the gas if there is one, and otherwise the lowest, preferring those without side reactions. Each saddle has a negative curvature in DFT, and was followed down on both sides. A lower path, or another reaction altogether, may exist. Any barrier between the gas and the path's start wasn't searched for in DFT. Beside those counts, a second search from 24 new starts, with another learned potential, offered DFT two further paths. The path that is given came from it. The lowest product was also sought by a second search, from new starts.", "clusters": "A value “on a cluster” is the slab's in HSE06-D3(BJ), plus the named method's less HSE06-D3(BJ)'s on H6ClFO3Si2, which is cut from each structure around the reacting atoms, with H on its 5 cut bonds. A gas is its own cluster. Those runs are PySCF's, all-electron and scalar-relativistic (X2C), with density fitting and no counterpoise correction. The functionals are in x2c-TZVPPall with added diffuse functions, and the VV10 and rVV10 terms are evaluated on densities that were converged without them. CCSD(T) is on restricted Hartree–Fock orbitals in x2c-TZVPPall, with a frozen core, and without the empty natural orbitals that MP2 and HSE06 hardly fill. MP2 adds those orbitals and the step to x2c-QZVPPall with diffuse functions, without extrapolating. Whatever the cluster leaves out, such as most of a molecule's binding by dispersion, stays the hybrid's. As a test of the cut, the change from r²SCAN+rVV10 to HSE06-D3(BJ) in the barrier differs by 0.05 eV between cluster and slab, or 4% of that value. In six steps of deposition, ωB97M-V's values on a cluster lay a mean 0.07 eV (6%) from its values on the whole slab in our DFT code, mostly binding more, and 0.19 eV (25%) for one adsorption.", "zero_point_terms": "They are harmonic, from the vibrations of 8 atoms at and around the reacting bonds, with all the others held. DFT's are from central differences of 0.03 Å, which soften the turning of an X–H, so that a free H₂'s or HF's reads up to about 200i cm⁻¹. "}, "known_errors": ["Where 17 saddles from the same search were set against experiments, mostly for small molecules on silicon and metals, r²SCAN+rVV10's energy from the gas was off by 0.38 eV on average (70% of their mean size), and too low in 16. Against seven measured activation energies of eliminations from silanes, halodisilanes and germanes in the gas, r²SCAN+rVV10 with zero-point terms was off by 0.18 eV on average (8%), and missed our mark on the changes between like reactions (0.28 eV off, or about 100% of their mean size). On those molecules ωB97M-V (7%) and CCSD(T) (5%) met our marks. The highest step of one atom's removal didn't predict the measured activation energies of eight whole etches of Si and SiO₂, and missed our mark. Three of those, all by halogens or their atoms, had a stage for which no path to a stable product was found, and the other five were off by 0.8 eV on average (about 80%). These checks, and any counts of repeated searches, are from calculations in our DFT code, another code. The quickest 26 of 28 steps that were searched afresh in both codes had the same sort of outcome, though in one a search found only a part of the path. Their r²SCAN+rVV10 barriers and other energies differed by a mean 0.018 eV (under 2%), and by at most 0.05 eV but for two reaction energies (0.13 and 0.28 eV), whose searches probably found different products. The other 2 weren't compared.", "In a random 44 steps with a whole barrier, a harder search from another seed moved that by a mean 0.04 eV (3%), and lowered no highest saddle by over 0.05 eV, but in two it found only a barrier 0.3 or 0.5 eV (5 or 48%) higher. Of eight with a partial or stray path, it lowered one by 1.05 eV (75% of those barriers' mean). Of 11 with no barrier, it gave a saddle in one. ", "Energies are electronic ones, extrapolated to no smearing, with no zero-point, thermal or entropy terms and no spin–orbit coupling. They hold for this slab and coverage, and the slab's size wasn't varied for this case."], "reacting_bonds": {"mechanism_searched": "The reacting Si atom gains F, and the O atom from which it parts gains H.", "site_and_mechanism": "directly", "bonds_to_form": ["Si81–F105", "O85–H106"], "bonds_to_break": ["F105–H106", "Si81–O85"]}, "outcome": "One saddle was found on the path.", "values": [{"quantity": "barrier", "definition": "The energy of the saddle less that of the adsorbed complex. The path itself starts 0.11 eV above the latter, and no barrier between those two was calculated.", "eV": {"r²SCAN+rVV10": 1.26, "CCSD(T) on a cluster": 1.42, "HSE06-D3(BJ)": 1.29, "rev-vdW-DF2": 1.17, "RPBE": 1.29, "ωB97M-V on a cluster": 1.31}, "agreement": "The slab's 3 methods with dispersion span 0.12 eV, or 10% of r²SCAN+rVV10's value.", "zero_point_term_to_add_eV": {"r²SCAN+rVV10": -0.05}}, {"quantity": "saddle's energy from the gas", "definition": "The energy of the saddle less that of the reactants apart. It's negative where the saddle lies below the gas's level.", "eV": {"r²SCAN+rVV10": 0.97, "CCSD(T) on a cluster": 1.24, "HSE06-D3(BJ)": 1.11, "rev-vdW-DF2": 0.95, "RPBE": 1.42, "ωB97M-V on a cluster": 1.11}, "agreement": "The slab's 3 methods with dispersion agree on the sign, and span 0.16 eV, or 16% of r²SCAN+rVV10's value. RPBE, without dispersion, has the same sign as r²SCAN+rVV10.", "zero_point_term_to_add_eV": {"r²SCAN+rVV10": 0.01}}, {"quantity": "reverse barrier", "definition": "The energy of the saddle less that of the path's end.", "eV": {"r²SCAN+rVV10": 0.49, "CCSD(T) on a cluster": 0.58, "HSE06-D3(BJ)": 0.47, "rev-vdW-DF2": 0.33, "RPBE": 0.24, "ωB97M-V on a cluster": 0.5}, "agreement": "The slab's 3 methods with dispersion span 0.16 eV, or 33% of r²SCAN+rVV10's value.", "zero_point_term_to_add_eV": {"r²SCAN+rVV10": -0.09}}, {"quantity": "largest rise", "definition": "Each method's own largest rise from one state to a later one, between the reactants and the products, among the states that it calculated. In r²SCAN+rVV10 it's from the adsorbed complex to the saddle.", "eV": {"r²SCAN+rVV10": 1.26, "CCSD(T) on a cluster": 1.42, "HSE06-D3(BJ)": 1.29, "rev-vdW-DF2": 1.17, "RPBE": 1.42, "ωB97M-V on a cluster": 1.31}, "agreement": "The slab's 3 methods with dispersion span 0.12 eV, or 10% of r²SCAN+rVV10's value.", "zero_point_term_to_add_eV": {"r²SCAN+rVV10": -0.05}}, {"quantity": "adsorption energy", "definition": "The energy of the adsorbed complex less that of the reactants apart. It's negative where the gas binds, before it reacts. Only places near the reacting sites were searched.", "eV": {"r²SCAN+rVV10": -0.29, "CCSD(T) on a cluster": -0.19, "HSE06-D3(BJ)": -0.19, "rev-vdW-DF2": -0.21, "RPBE": 0.13, "ωB97M-V on a cluster": -0.21}, "agreement": "The slab's 3 methods with dispersion agree on the sign, and span 0.10 eV, or 34% of r²SCAN+rVV10's value. RPBE, without dispersion, has the opposite sign to r²SCAN+rVV10.", "zero_point_term_to_add_eV": {"r²SCAN+rVV10": 0.06}}, {"quantity": "reaction energy", "definition": "The energy of the path's end less that of the reactants apart. It's negative where the step releases energy. The product is the minimum in which this path ends, and may not be the lowest.", "eV": {"r²SCAN+rVV10": 0.48, "CCSD(T) on a cluster": 0.66, "HSE06-D3(BJ)": 0.64, "rev-vdW-DF2": 0.62, "RPBE": 1.18, "ωB97M-V on a cluster": 0.61}, "agreement": "The slab's 3 methods with dispersion agree on the sign, and span 0.16 eV, or 33% of r²SCAN+rVV10's value. RPBE, without dispersion, has the same sign as r²SCAN+rVV10.", "zero_point_term_to_add_eV": {"r²SCAN+rVV10": 0.1}}, {"quantity": "reaction energy to the lowest product found", "definition": "The same equation's energy, to the lowest product of a separate search over sites and conformers, which a learned potential proposed and DFT relaxed. No path to that product was calculated. This case's series take this value. Its route or site: directly. In it O57 is bonded to H106 and Si53; Si81 is bonded to F105, O78, O85 and Cl101; F105 is bonded to Si81; H106 is bonded to O57.", "eV": {"r²SCAN+rVV10": -0.4, "HSE06-D3(BJ)": -0.22, "rev-vdW-DF2": -0.29, "RPBE": 0.08}, "agreement": "The slab's 3 methods with dispersion agree on the sign, and span 0.18 eV, or 45% of r²SCAN+rVV10's value. RPBE, without dispersion, has the opposite sign to r²SCAN+rVV10."}], "rate_constants": {"about": "log₁₀ of rates in s⁻¹ over one saddle at one site, by harmonic transition-state theory. Each takes its method's energies, and r²SCAN+rVV10's quantum vibrations of the atoms that the zero-point terms cover, with those under 50 cm⁻¹ raised to that. The spread is that of the methods with dispersion. It isn't the whole error, since tunnelling, other paths, anharmonic motion and the other atoms' entropy are left out. None is given where a barrier is too low for the theory, or from a molecule that the method binds by under 3kT. They haven't been checked against measurements, and aren't rates of growth or etching.", "tables": [{"of": "From the gas over the saddle. It's for a free site and an ideal gas at 1 Torr, and holds while adsorbed molecules mostly desorb again. None is given where they would mostly fill the site.", "rates": [{"celsius": 25, "log10_per_second": {"r²SCAN+rVV10": -13.8, "CCSD(T) on a cluster": -18.3, "HSE06-D3(BJ)": -16.1, "rev-vdW-DF2": -13.5, "RPBE": -21.4, "ωB97M-V on a cluster": -16.1}, "spread_in_decades": 4.8}, {"celsius": 250, "log10_per_second": {"r²SCAN+rVV10": -6.9, "CCSD(T) on a cluster": -9.5, "HSE06-D3(BJ)": -8.2, "rev-vdW-DF2": -6.7, "RPBE": -11.2, "ωB97M-V on a cluster": -8.2}, "spread_in_decades": 2.8}, {"celsius": 600, "log10_per_second": {"r²SCAN+rVV10": -3.1, "CCSD(T) on a cluster": -4.7, "HSE06-D3(BJ)": -3.9, "rev-vdW-DF2": -3.0, "RPBE": -5.7, "ωB97M-V on a cluster": -3.9}, "spread_in_decades": 1.7}]}, {"of": "From the adsorbed complex over the saddle. The molecule can desorb instead, so this doesn't rank gases by how readily they react.", "rates": [{"celsius": 25, "log10_per_second": {"r²SCAN+rVV10": -8.5, "CCSD(T) on a cluster": -11.3, "HSE06-D3(BJ)": -9.1, "rev-vdW-DF2": -7.0, "RPBE": null, "ωB97M-V on a cluster": -9.5}, "spread_in_decades": 4.3}, {"celsius": 250, "log10_per_second": {"r²SCAN+rVV10": 0.1, "CCSD(T) on a cluster": null, "HSE06-D3(BJ)": null, "rev-vdW-DF2": 1.0, "RPBE": null, "ωB97M-V on a cluster": -0.4}}, {"celsius": 600, "log10_per_second": {"r²SCAN+rVV10": 4.7, "CCSD(T) on a cluster": null, "HSE06-D3(BJ)": null, "rev-vdW-DF2": null, "RPBE": null, "ωB97M-V on a cluster": null}}]}, {"of": "Backwards from the path's end over the saddle.", "rates": [{"celsius": 25, "log10_per_second": {"r²SCAN+rVV10": 5.8, "CCSD(T) on a cluster": 4.2, "HSE06-D3(BJ)": 6.0, "rev-vdW-DF2": 8.4, "RPBE": 10.0, "ωB97M-V on a cluster": 5.5}, "spread_in_decades": 4.2}, {"celsius": 250, "log10_per_second": {"r²SCAN+rVV10": 8.6, "CCSD(T) on a cluster": 7.7, "HSE06-D3(BJ)": 8.8, "rev-vdW-DF2": 10.1, "RPBE": 11.0, "ωB97M-V on a cluster": 8.5}, "spread_in_decades": 2.4}, {"celsius": 600, "log10_per_second": {"r²SCAN+rVV10": 10.1, "CCSD(T) on a cluster": 9.6, "HSE06-D3(BJ)": 10.2, "rev-vdW-DF2": 11.0, "RPBE": 11.6, "ωB97M-V on a cluster": 10.0}, "spread_in_decades": 1.4}]}]}, "states": {"about": "All of these are r²SCAN+rVV10's, unless a key names another method. An atom's number is its place in the cell, and a bonded neighbour is any atom within about 1.3 times the sum of the covalent radii, which at a saddle can be a mere contact. Energies count from the surface before the step, with any arriving gas far away. An imaginary wavenumber is from DFT's curvature along a direction that the optimiser's model gave, so its size is roughly a lower limit. Stiff vibrations are the harmonic ones above 1300 cm⁻¹, of the atoms around the reacting bonds alone. A slab's gap and edges are those of the whole thin slab at its k-points, surface states and underside included, so they aren't the material's own. Where a molecule has no bound empty level, its LUMO is a state of its box. The dipole is the whole cell's, and is positive where its positive end is on top. Bader's charges are from VASP's smooth valence density, in basins that critic2 found, and in tests lay up to 0.23 e from those of our DFT code (about 6% of Si's, and 10% of H's). ", "in_order": [{"state": "the surface before the step", "is": "a minimum", "lengths_Å": {"Si81–O85": 1.61}, "bonded_neighbours_Å": {"Si81": "O85 1.61, O78 1.61, O57 1.62, Cl101 2.01", "O85": "Si61 1.61, Si81 1.61"}, "bader_charges_e": {"Si81": 3.18, "O85": -1.62}, "gap_eV": {"r²SCAN+rVV10": 6.8, "HSE06-D3(BJ)": 7.76}, "band_edges_from_the_vacuum_eV": {"r²SCAN+rVV10": {"highest_filled": -8.57, "lowest_empty": -1.77}, "HSE06-D3(BJ)": {"highest_filled": -9.27, "lowest_empty": -1.51}}, "dipole_e_Å": -0.62, "angles_deg": {"Si81–O85–Si61": 138}}, {"state": "the arriving gas", "is": "a molecule of HF", "lengths_Å": {"F105–H106": 0.92}, "stiff_vibrations_per_cm": [4055], "bonded_neighbours_Å": {"F105": "H106 0.92", "H106": "F105 0.92"}, "bader_charges_e": {"F105": -0.77, "H106": 0.77}, "homo_lumo_gap_eV": {"r²SCAN+rVV10": 9.72, "HSE06-D3(BJ)": 10.73}}, {"state": "the adsorbed complex", "is": "a minimum off the path, the lowest that was found with the gas whole, which may lie at another site", "energy_eV": -0.29, "lengths_Å": {"F105–H106": 0.93, "H106–O86": 1.9, "H106–Si82": 2.85}, "stiff_vibrations_per_cm": [3789], "bonded_neighbours_Å": {"Si82": "O80 1.61, O58 1.61, O86 1.63, Cl102 2.01", "O86": "Si82 1.63, Si62 1.63", "F105": "H106 0.93", "H106": "F105 0.93"}, "bader_charges_e": {"Si82": 3.18, "O86": -1.62, "F105": -0.79, "H106": 0.76, "sum over the atoms from the gas": -0.03}, "gap_eV": {"r²SCAN+rVV10": 6.67, "HSE06-D3(BJ)": 7.66}, "dipole_e_Å": -0.71}, {"state": "the path's start", "is": "a minimum", "energy_eV": -0.18, "lengths_Å": {"Si81–F105": 3.22, "O85–H106": 1.95, "F105–H106": 0.93, "Si81–O85": 1.63}}, {"state": "the saddle", "is": "a saddle", "energy_eV": 0.97, "lengths_Å": {"Si81–F105": 1.87, "O85–H106": 1.12, "F105–H106": 1.25, "Si81–O85": 1.78}, "angles_deg": {"H106–F105–Si81": 76, "O85–Si81–F105": 72, "F105–H106–O85": 129, "Si81–O85–H106": 83}, "imaginary_wavenumber_per_cm": 594, "stiff_vibrations_per_cm": [2069], "bonded_neighbours_Å": {"Si81": "O78 1.62, O57 1.67, O85 1.78, F105 1.87, Cl101 2.04", "O85": "H106 1.12, Si61 1.66, Si81 1.78", "F105": "H106 1.25, Si81 1.87", "H106": "O85 1.12, F105 1.25"}, "bader_charges_e": {"Si81": 3.19, "O85": -1.55, "F105": -0.8, "H106": 0.69, "sum over the atoms from the gas": -0.1}, "gap_eV": {"r²SCAN+rVV10": 6.25, "HSE06-D3(BJ)": 7.24}, "dipole_e_Å": -0.71}, {"state": "the path's end", "is": "a minimum", "energy_eV": 0.48, "lengths_Å": {"Si81–F105": 1.59, "O85–H106": 0.96, "F105–H106": 1.79, "Si81–O85": 3.2}, "stiff_vibrations_per_cm": [3804], "bonded_neighbours_Å": {"Si81": "F105 1.59, O57 1.60, O78 1.60, Cl101 2.00", "O85": "H106 0.96, Si61 1.61", "F105": "Si81 1.59", "H106": "O85 0.96"}, "bader_charges_e": {"Si81": 3.19, "O85": -1.48, "F105": -0.84, "H106": 0.69, "sum over the atoms from the gas": -0.15}, "gap_eV": {"r²SCAN+rVV10": 6.68, "HSE06-D3(BJ)": 7.62}, "dipole_e_Å": -0.56}]}, "structures": {"about": "Positions in Å of the reacting groups and the atoms that hold them, with the vacuum along +z. The minima and saddles are r²SCAN+rVV10's. The slab is periodic in its plane, so two bonded atoms may be printed a cell apart.", "the path's start": "O57 5.43 11.08 11.75; Si61 7.51 13.98 11.80; O78 3.96 13.14 12.36; Si81 5.23 12.27 12.82; O85 6.55 13.22 12.87; Cl101 4.97 11.54 14.68; F105 5.34 14.88 14.71; H106 6.02 14.35 14.36", "the saddle": "O57 5.57 11.34 11.73; Si61 7.62 14.01 11.73; O78 3.95 13.15 12.39; Si81 5.21 12.34 13.01; O85 6.73 13.24 12.90; Cl101 4.94 10.90 14.44; F105 5.24 13.59 14.41; H106 6.33 13.77 13.80", "the path's end": "O57 5.66 11.18 11.93; Si61 8.00 13.96 11.60; O78 3.98 13.09 12.41; Si81 4.96 12.02 13.09; O85 8.04 12.63 12.51; Cl101 4.09 10.83 14.46; F105 5.96 12.90 13.97; H106 7.63 12.65 13.38"}, "run_times": ["search for the lowest product with the learned potential PET-MAD and D3(BJ) (106 atoms): 386 s on 16 vCPUs (AMD EPYC).", "search for the step's paths with the learned potential PET-MAD and D3(BJ) (106 atoms): 681 s on 16 vCPUs (AMD EPYC).", "starts for a second search with the learned potential PET-MAD and D3(BJ) (106 atoms): 355 s on 8 vCPUs (AMD EPYC).", "searches for saddles and their ends with a learned potential, and not DFT (106 atoms): 39 s on one shared H100.", "single points on a second search's paths with the learned potential PET-MAD and D3(BJ) (106 atoms): 51 s on 4 vCPUs (Intel Xeon).", "first guesses at the step's saddles with the learned potential PET-MAD and D3(BJ) (106 atoms): 298 s on 16 vCPUs (AMD EPYC).", "relaxations with a learned potential, and not DFT (106 atoms): 38 s on one shared H100.", "checks of the proposed structures with the learned potential PET-MAD and D3(BJ) (106 atoms): 17 s on 8 vCPUs (AMD EPYC).", "single points of a molecule or a capped cluster in HSE06-D3(BJ), ωB97M-V, r²SCAN+rVV10, in a triple-zeta basis, in PySCF, 5 runs (2 to 13 atoms): 10 to 107 s each on 8 vCPUs (AMD EPYC, Intel Xeon).", "CCSD(T) of a molecule or a capped cluster in a triple-zeta basis, with MP2 in a quadruple-zeta one, in PySCF, 2 runs (2 to 11 atoms): 10 to 129 s each on 8 vCPUs (AMD EPYC, Intel Xeon).", "CCSD(T) of a molecule or a capped cluster in a triple-zeta basis, with MP2 in a quadruple-zeta one, in PySCF, 3 runs (13 atoms): 208 to 227 s each on 16 vCPUs (AMD EPYC, Intel Xeon)."]}